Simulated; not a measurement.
{"formula": "ZnMn3(P2O7)2", "space_group": "P2_1/c", "property": "magnetic ground state among collinear orders", "method": {"name": "r²SCAN+U (U = 1.7 eV on Mn)", "program": "dft", "known_error": "On oxides and halides with a U in our tests, it told rightly whether a magnet has a net moment or is an antiferromagnet in 158 of 184, missed measured ordered moments by 0.3 μB on average, and gave an order to 10 of 11 that really have none. Its competing phases and elements may have used any of our builds. Put on one zero, their energies agreed within 0.13 meV per atom in nine of ten, but about one magnetic run in fifty ended in another state."}, "notes": ["The moments are spins alone, and a site's is that within a sphere whose radius is about 0.4 of its atom's shortest bond.", "A label such as Mn1 counts that element's sites, in the structure's order.", "In our tests on oxides of divalent Mn or Ni, the gap in r²SCAN with a U was mostly too narrow, by up to 1.8 eV."], "caution": "Some of these results are doubtful; see the notes after them.", "values": {"magnetic_order": "ferrimagnetic", "kind_of_order_is_decided_in_this_method": false, "net_moment_μB_per_formula_unit": 5.0, "magnetisation_T": 0.23, "site_moments_μB": {"Mn1": -4.24, "Mn2": 4.21, "O6": 0.04}, "list_of_orders": [{"order": "the ground state's order (spins opposed in all of the Mn1–Mn2 pairs at 3.12 Å, all at 4.87 Å and none of the Mn2–Mn2 pairs at 5.17 Å)", "energy_meV_per_magnetic_atom": -8.6}, {"order": "spins opposed in all of the Mn1–Mn2 pairs at 3.12 Å, all at 4.87 Å and all of the Mn2–Mn2 pairs at 5.17 Å", "energy_meV_per_magnetic_atom": -8.3}, {"order": "spins opposed in all of the Mn1–Mn2 pairs at 3.12 Å, none at 4.87 Å and all of the Mn2–Mn2 pairs at 5.17 Å", "energy_meV_per_magnetic_atom": -8.1}, {"order": "parallel spins", "energy_meV_per_magnetic_atom": 0}]}, "structure": {"cell": {"a": 7.498, "b": 7.337, "c": 9.896, "beta": 114.27}, "sites": [["Zn", "2a", 0, 0, 0], ["Mn", "2b", 0.5, 0, 0], ["Mn", "4e", 0.3099, 0.1196, 0.4748], ["P", "4e", 0.0925, 0.1036, 0.6946], ["P", "4e", 0.3521, 0.706, 0.1808], ["O", "4e", 0.114, 0.5666, 0.8272], ["O", "4e", 0.1245, 0.2518, 0.5988], ["O", "4e", 0.1607, 0.5836, 0.1453], ["O", "4e", 0.2259, 0.1272, 0.8602], ["O", "4e", 0.277, 0.6156, 0.5978], ["O", "4e", 0.4706, 0.601, 0.1132], ["O", "4e", 0.4572, 0.7172, 0.3483]], "relaxed_in": "r²SCAN+U (U = 1.7 eV on Mn)", "starting_structure": "a calculated one from the Materials Project"}, "ground_state": {"method": "r²SCAN+U", "program": "dft", "energy_above_hull_meV_per_atom": 60}, "notes_on_the_results": {"notes": ["By their coarse meshes of k-points, the list's energies can be several meV off.", "The magnetic order is undecided, since the lowest states are too close to rank with confidence. One of them has opposed spins and no net moment, and the values are for another. Spins are opposed in all of the Mn1–Mn2 pairs at 3.10 Å and in none of the Mn2–Mn2 pairs at 3.21 Å.", "This is the lowest state found from 18 collinear starts. The list's distances and energies, per Mn, are from rougher runs with fewer k-points, on the structure relaxed from parallel spins. With the two compared states relaxed and with the full k-points, this state lies 9.1 meV per Mn below parallel spins. The list leaves out further states, from −7.3 up."]}}